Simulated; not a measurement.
{"material": "amorphous Si₅₀N₂₉C₁₁H₁₀ at 2.714 g/cm³", "family": "covalent amorphous films", "design": {"base": "Si", "second": "H", "second_percent": 10, "third": "N", "third_percent": 29, "fourth": "C", "fourth_percent": 11, "packing": 102}, "nominal_atomic_percent": {"C": 11.0, "H": 10.0, "N": 29.0, "Si": 50.0}, "method": "One cell of this glass, which learned potentials quenched from the melt and DFT then relaxed. One cell's values scatter about the glass's. Springs hindered gas molecules from forming while it was hot, and where there is Si they also hinder any O from bonding to C or H. The density is an input. So fast a quench leaves far more dangling bonds than a real film has, and the composition may really crystallise or unmix. VASP then calculated the cells in r²SCAN+rVV10 at one k-point, without spin. A cell counts as relaxed if no force is over 0.15 eV/Å. A learned potential proposes how the ions follow a strain or a field, and directions in which it slides are pinned. That can leave one cell's modulus a fifth too high. The moduli are Voigt's averages, an upper bound. Neighbours are counted within 0.4 Å of the sum of their covalent radii but not across four-membered rings, and their means are over the atoms other than hydrogen. The mean bond length averages each kind of bond's median, and leaves out bonds to hydrogen. The formation energy is from the elements' crystals and molecules, whose runs had their own cutoff and k-meshes, with no correction. The electrons' responses are plain r²SCAN's. The spectrum is of independent electrons on a finer mesh, with the empty bands raised by HSE06's shift. The index is at 633 nm, from ε∞ in a finite field, with that spectrum's dispersion. A defect's absorption can pull a cell's index below √ε∞.", "check_against_measurements": {"summary": "Against measurements on deposited films, at their measured densities, this method's mean error, and its root-mean-square error in a change, were: Young's modulus 15% high and 31% (9 cases, and 4 with no value); index 31% high and 76% (10 cases, and 7 with no value); dielectric constant κ 4% low and 23% (13 cases, and 1 with no value). Over amorphous materials of all sorts, they were 1% high and 2% for 50 bond lengths, and 1% high and 13% for 53 coordination numbers. The index did no better than predicting no change. No formation energy or thermal conductivity was compared.", "properties": {"Young's modulus": {"bar": "missed, with an error in a change of 31%, against a bar of 22% and 143% for predicting no change", "least_change_taken_as_resolved": "37%"}, "dielectric constant κ": {"bar": "missed, with an error in a change of 23%, against a bar of 15% and 40% for predicting no change", "least_change_taken_as_resolved": "27%"}, "mean bond length": {"bar": "missed, with an error in a change of 2.7% among films, against a bar of 2% and 22% for predicting no change", "least_change_taken_as_resolved": "4%"}, "mean coordination number": {"bar": "missed, with an error in a change of 13% (15% among films), against a bar of 10% and 69% for predicting no change", "least_change_taken_as_resolved": "17%"}}, "failed": {"refractive index": "an error in a change of 76%, against a bar of 3.5% and 18% for predicting no change"}}, "atoms_in_the_cell": {"C": 12, "H": 11, "N": 31, "Si": 54}, "density_g_per_cm3": 2.714, "youngs_modulus_gpa": 209.548, "mean_coordination": 3.701, "mean_bond_length_angstrom": 1.906, "formation_energy_ev_per_atom": -0.419, "pressure_gpa": 1.474, "bulk_modulus_gpa": 139.387, "shear_modulus_gpa": 83.857, "failures": [], "structure_from_the_learned_potential": {"cubic_cell_side_angstrom": 10.882, "positions_angstrom": {"C": [[6.75, 0.792, 7.22], [6.278, 3.668, 6.076], [1.079, 0.134, 8.313], [7.159, 6.187, 4.879], [0.094, 8.688, 0.923], [9.076, 6.466, 1.829], [7.444, 3.329, 9.017], [2.15, 2.825, 1.626], [4.682, 4.422, 8.854], [7.189, 8.795, 0.589], [10.183, 2.019, 10.519], [0.669, 4.821, 0.541]], "H": [[3.242, 8.331, 6.413], [4.322, 2.065, 6.741], [6.192, 10.354, 4.386], [0.774, 0.447, 1.035], [4.834, 9.663, 7.594], [4.865, 7.92, 9.292], [5.289, 7.971, 4.074], [3.555, 0.123, 7.217], [3.727, 6.815, 8.006], [8.23, 1.12, 4.973], [4.612, 7.638, 0.363]], "N": [[0.492, 1.205, 5.634], [6.148, 6.587, 2.098], [7.607, 4.203, 3.097], [2.009, 5.198, 3.594], [8.957, 4.781, 6.656], [10.087, 5.81, 4.387], [9.379, 10.418, 6.682], [2.785, 2.783, 4.619], [6.038, 6.436, 7.472], [7.535, 2.003, 1.211], [1.329, 6.599, 6.031], [8.803, 7.49, 6.548], [3.561, 4.914, 6.165], [0.913, 9.349, 5.864], [4.887, 4.567, 3.596], [6.796, 6.278, 10.174], [6.83, 8.973, 6.07], [0.906, 3.836, 6.422], [7.03, 8.863, 8.665], [5.946, 4.202, 0.8], [0.07, 10.428, 3.368], [9.151, 10.761, 1.279], [5.274, 1.565, 9.621], [10.269, 6.595, 9.947], [8.752, 4.303, 0.341], [7.88, 0.368, 9.835], [0.77, 7.784, 3.493], [10.386, 4.124, 8.817], [3.518, 5.542, 1.378], [9.123, 2.393, 7.07], [1.856, 5.393, 8.516]], "Si": [[1.926, 5.192, 6.812], [1.276, 9.153, 8.913], [6.996, 7.268, 6.342], [3.408, 9.909, 1.48], [9.159, 3.414, 9.779], [0.78, 1.192, 9.793], [2.25, 1.887, 3.216], [3.34, 6.823, 0.233], [10.056, 2.892, 2.928], [1.872, 8.624, 0.313], [0.187, 1.179, 3.942], [3.363, 4.415, 4.468], [9.189, 5.043, 3.109], [10.239, 3.736, 7.146], [2.683, 1.207, 7.725], [1.173, 9.34, 4.157], [5.34, 0.63, 4.079], [8.614, 9.075, 5.884], [8.718, 1.125, 0.273], [6.278, 9.851, 7.418], [8.445, 0.97, 6.442], [6.252, 0.962, 1.884], [8.035, 9.468, 9.912], [2.08, 4.715, 1.842], [6.846, 1.482, 8.956], [6.468, 4.567, 4.399], [5.433, 9.454, 0.612], [0.886, 6.308, 4.365], [8.464, 8.861, 3.632], [3.183, 10.644, 3.611], [10.733, 10.342, 1.646], [1.744, 2.372, 5.974], [1.8, 8.153, 6.744], [0.515, 5.298, 9.549], [6.243, 4.575, 9.971], [5.636, 1.86, 6.083], [6.588, 7.414, 3.592], [3.986, 2.663, 9.16], [6.182, 7.369, 8.965], [7.726, 10.012, 1.917], [7.471, 3.676, 1.423], [7.302, 6.971, 0.883], [7.798, 3.623, 7.164], [5.11, 4.896, 7.08], [0.214, 10.718, 6.662], [3.423, 5.838, 9.08], [10.224, 8.361, 10.06], [8.941, 6.085, 5.6], [10.195, 7.852, 2.434], [5.096, 5.223, 1.963], [9.88, 5.64, 0.503], [0.292, 3.017, 0.99], [2.687, 2.014, 0.061], [4.701, 0.707, 0.136]]}}, "structure_relaxed_by_dft": {"cubic_cell_side_angstrom": 10.882, "positions_angstrom": {"C": [[6.749, 0.788, 7.222], [6.266, 3.667, 6.082], [1.081, 0.122, 8.313], [7.154, 6.176, 4.872], [0.106, 8.712, 0.934], [9.066, 6.457, 1.851], [7.441, 3.337, 9.01], [2.15, 2.803, 1.616], [4.688, 4.424, 8.837], [7.277, 8.786, 0.579], [10.157, 2.057, 10.545], [0.663, 4.817, 0.55]], "H": [[3.251, 8.291, 6.444], [4.332, 2.06, 6.787], [6.267, 10.376, 4.411], [0.816, 0.491, 1.086], [4.816, 9.657, 7.59], [4.865, 7.873, 9.304], [5.303, 8.015, 4.064], [3.554, 0.117, 7.171], [3.73, 6.815, 8.018], [8.213, 1.135, 4.961], [4.591, 7.588, 0.357]], "N": [[0.516, 1.188, 5.614], [6.136, 6.598, 2.09], [7.525, 4.227, 3.089], [1.994, 5.185, 3.601], [8.961, 4.778, 6.645], [10.081, 5.777, 4.365], [9.383, 10.422, 6.667], [2.788, 2.752, 4.604], [6.034, 6.437, 7.46], [7.441, 1.964, 1.154], [1.32, 6.585, 6.048], [8.816, 7.487, 6.519], [3.551, 4.895, 6.163], [0.915, 9.335, 5.877], [4.856, 4.575, 3.598], [6.81, 6.27, 10.17], [6.848, 8.971, 6.063], [0.911, 3.82, 6.418], [7.026, 8.869, 8.671], [5.926, 4.2, 0.798], [0.056, 10.425, 3.396], [9.161, 10.784, 1.305], [5.306, 1.611, 9.63], [10.285, 6.607, 9.979], [8.715, 4.313, 0.347], [7.925, 0.365, 9.822], [0.754, 7.78, 3.515], [10.377, 4.149, 8.814], [3.499, 5.545, 1.391], [9.11, 2.398, 7.066], [1.863, 5.383, 8.525]], "Si": [[1.923, 5.175, 6.82], [1.321, 9.156, 8.933], [7.004, 7.263, 6.334], [3.536, 9.891, 1.499], [9.146, 3.439, 9.782], [0.74, 1.375, 9.659], [2.28, 1.807, 3.189], [3.329, 6.81, 0.244], [9.975, 2.873, 2.912], [1.913, 8.641, 0.369], [0.207, 1.22, 3.915], [3.344, 4.391, 4.464], [9.138, 5.006, 3.106], [10.24, 3.733, 7.146], [2.69, 1.185, 7.74], [1.179, 9.348, 4.168], [5.352, 0.604, 4.073], [8.628, 9.074, 5.892], [8.713, 1.136, 0.291], [6.265, 9.849, 7.406], [8.439, 0.973, 6.435], [6.15, 0.904, 1.79], [8.082, 9.476, 9.885], [2.066, 4.695, 1.848], [6.868, 1.484, 8.963], [6.431, 4.558, 4.404], [5.585, 9.588, 0.542], [0.878, 6.29, 4.376], [8.471, 8.834, 3.638], [3.218, 10.553, 3.628], [10.752, 10.378, 1.662], [1.76, 2.352, 5.973], [1.8, 8.141, 6.761], [0.525, 5.293, 9.565], [6.243, 4.56, 9.97], [5.623, 1.86, 6.086], [6.574, 7.4, 3.59], [3.992, 2.671, 9.165], [6.194, 7.357, 8.964], [7.76, 10.005, 1.934], [7.447, 3.637, 1.43], [7.309, 6.962, 0.88], [7.789, 3.639, 7.169], [5.103, 4.898, 7.07], [0.222, 10.718, 6.656], [3.43, 5.829, 9.08], [10.262, 8.366, 10.047], [8.944, 6.072, 5.587], [10.199, 7.851, 2.432], [5.087, 5.217, 1.964], [9.868, 5.633, 0.515], [0.283, 3.018, 1.048], [2.589, 2.114, 10.822], [4.547, 0.637, 10.878]]}}, "run_times": ["melt and quenches on learned NEPs in LAMMPS, and an anneal on PET-MAD-S 1.6, 6 runs (106 to 108 atoms): 3,116 to 5,536 s each on 4 vCPUs (AMD EPYC, Intel Xeon).", "r²SCAN+rVV10 relaxation in VASP, 6 runs (106 to 108 atoms): 480 to 809 s each on 16 vCPUs (AMD EPYC).", "r²SCAN response to a field in VASP, 4 runs (108 atoms): 1,426 to 2,338 s each on 16 vCPUs (AMD EPYC).", "r²SCAN+rVV10 force constants in VASP, 4 runs (108 atoms): 556 to 642 s each on 16 vCPUs (AMD EPYC, Intel Xeon).", "r²SCAN+rVV10 elastic constants in VASP, 6 runs (106 to 108 atoms): 681 to 1,517 s each on 16 vCPUs (AMD EPYC, Intel Xeon).", "HSE06 levels in VASP, 4 runs (108 atoms): 61 to 106 s each on 16 vCPUs (AMD EPYC, Intel Xeon).", "r²SCAN optical spectrum in VASP, 4 runs (108 atoms): 380 to 724 s each on 16 vCPUs (AMD EPYC)."]}